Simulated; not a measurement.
{"formula": "AgCr(PO4)2", "space_group": "P-1", "property": "plasma frequency and Fermi velocity", "method": {"name": "r²SCAN+U (U = 1 eV on Cr)", "program": "The DFT code and BoltzTraP2 26.3.1", "known_error": "In our tests on 28 metals, its plasma frequencies missed the measured ones by 13% in the median and were mostly too high, most of all in the magnets Fe and FeSn, at 1.7 and 2.6 times the measured."}, "notes": ["BoltzTraP2 interpolated the bands from 2091 irreducible k-points. The sums over the Fermi surface are at 300 K, without spin–orbit coupling. The plasma frequency is Drude's, unscreened. All electrons are taken to have one mean free path λ, which isn't calculated. Correlations that make electrons heavier are left out.", "These figures depend on the U, and this method can leave a real Mott insulator metallic.", "These are the figures of the magnetic order that is given, and can change much with that order.", "The remaining notes are on the crystal's structure and ground state.", "r²SCAN+U can choose the wrong magnetic order, or give one to a crystal that really has none.", "With a U, an order of the d orbitals can distort a crystal far more than it really does."], "caution": "Some of these results are doubtful; see the notes after them.", "values": {"plasma_frequency_eV": 0.25, "rms_fermi_velocity_1e5_m_per_s": 1.0, "resistivity_times_mean_free_path_1e-16_ohm_m2": 903, "lowest_plasma_frequency_eV": 0.19, "highest_plasma_frequency_eV": 0.31, "resistivity_times_mean_free_path_along_best_axis_1e-16_ohm_m2": 613, "resistivity_times_mean_free_path_along_worst_axis_1e-16_ohm_m2": null, "spin_polarisation_of_current_percent": 13}, "structure": {"cell": {"a": 4.661, "b": 4.883, "c": 7.49, "alpha": 93.66, "beta": 98.76, "gamma": 118.18}, "sites": [["Ag", "1a", 0, 0, 0], ["Cr", "1b", 0, 0, 0.5], ["P", "2i", 0.217, 0.5823, 0.288], ["O", "2i", 0.0341, 0.7089, 0.6439], ["O", "2i", 0.0795, 0.8175, 0.2777], ["O", "2i", 0.27, 0.4856, 0.1049], ["O", "2i", 0.4516, 0.2506, 0.5703]], "relaxed_in": "r²SCAN+U (U = 1 eV on Cr)", "starting_structure": "a calculated one from the Alexandria database"}, "ground_state": {"method": "r²SCAN+U", "program": "dft", "energy_above_hull_meV_per_atom": 78, "magnetic_order": "ferrimagnetic"}, "notes_on_the_results": {"notes": ["The plasma frequency is 0.31 eV at 23° from [110], 0.23 at 15° from the normal to the ab plane and 0.19 at 14° from b, with a root mean square of 0.25.", "The resistivity times λ is 613 × 10⁻¹⁶ Ω m² at 22° from [110], 1100 at 17° from the normal to the ab plane and 1300 at 17° from b, with a harmonic mean of 903. A product of over 999 isn't given as a value, since it is only rough, and the k-mesh's noise can make it far too low.", "The mean plasma frequency is 0.18 eV for the majority spin and 0.16 eV for the minority spin, which add in squares. In these sums the two spins have 0.02 and 0.01 states per eV and atom, with root-mean-square velocities of 0.97 and 1.06 × 10⁵ m/s. With one relaxation time, the current's spin polarisation is 13%, in favour of the majority spin.", "A plasma frequency under 0.2 eV may be mostly the k-mesh's noise.", "In this method it has few carriers, whose number rests on a slight overlap of the bands, so these figures are only rough.", "The remaining notes are on the crystal's structure and ground state.", "The crystal's relaxation moved far from the starting structure.", "The crystal's relaxation began in space group R-3 with 12 atoms in the primitive cell, and didn't keep that symmetry.", "The crystal comes out as a metal with its U, which suits insulators: a U favours moments, and an order of charges or orbitals that would open a gap can be missed."]}, "run_times": {"this_property": ["r²SCAN+U single point with band energies, 7 runs (12 atoms, 660 k-points, spin-polarised): from 39 s (bands at 320 k-points) to 66 s (bands at 697 k-points) on 16 vCPUs (AMD EPYC), summing to 5.6 min.", "BoltzTraP2, band interpolation and Boltzmann transport, 3 runs (12 atoms, 4 bands): from 5 s (272 irreducible k-points) to 20 s (2,091 irreducible k-points) on 4 vCPUs (Intel Xeon), summing to 31 s.", "Together these used 91 vCPU-minutes."]}}